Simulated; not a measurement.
{"formula": "Ni2Si", "space_group": "Pnma", "property": "the elastic constants, and the bulk, shear and Young's moduli", "method": {"name": "small strains, starting from the crystal as relaxed in PBEsol", "program": "our DFT code", "run_in": "PBEsol", "as_run": ["Our DFT code strained the relaxed crystal, in PBEsol."], "in_general": "The cell is strained slightly along each independent direction, its atoms are relaxed, and the elastic constants are read from the stresses, in the ground state's own method and magnetic order. The moduli are Hill's means for a dense polycrystal at 0 K. They say how a perfect crystal gives at first, and nothing of when it yields or breaks. Our DFT code, VASP or ABINIT gives the forces and stresses, and our own scripts fit the constants to them. Outside our DFT code they also relax the atoms, and they correct VASP's stress for its cutoff."}, "notes": ["Our DFT code strained the relaxed crystal, in PBEsol."], "structure": {"cell": {"a": 4.915, "b": 3.7, "c": 7.005}, "sites": [["Ni", "4c", 0.0419, 0.25, 0.2076], ["Ni", "4c", 0.1716, 0.25, 0.5603], ["Si", "4c", 0.2083, 0.25, 0.8867]], "relaxed_in": "PBEsol", "starting_structure": "a measured one from the Crystallography Open Database"}, "values": {"bulk_modulus_in_GPa": 219, "shear_modulus_in_GPa": 70, "Young's_modulus_in_GPa": 191}, "notes_on_the_results": {"notes": ["Elastic constants in GPa (atoms relaxed under strains of about 2%, x along a and y in the plane of a and b): C₁₁ = 269, C₁₂ = 164, C₁₃ = 159, C₂₂ = 372, C₂₃ = 178, C₃₃ = 359, C₄₄ = 61.2, C₅₅ = 58.6, C₆₆ = 72.1.", "A polycrystal, by Hill's mean: bulk modulus 219 GPa, shear modulus 70.5 GPa, Young's modulus 191 GPa, Poisson's ratio 0.35."]}, "run_times": {"this_calculation": ["Our DFT code, PBEsol relaxation in a fixed cell for the elastic constants, 6 runs (12 atoms, 2,520 k-points): from 91 s (4 steps) to 3.4 min (5 steps) on 16 vCPUs (AMD EPYC), summing to 13 min."]}}